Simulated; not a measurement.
{"formula": "Sr2ZnP2", "space_group": "Cmc2_1", "property": "point defect", "of": {"defect": "interstitial P"}, "method": {"name": "r²SCAN+rVV10 supercell at one k-point, searched from several starting structures in PBEsol, corrected for its size, and set against HSE06's band edges", "program": "VASP 6.6.1, with our DFT code for the band edges and the permittivity, and pydefect 0.10.1 for the correction"}, "notes": ["Charges from +3 to −3 were calculated, in a supercell of 50 atoms whose images lie 11.1 Å apart. There, at one mean-value k-point, away from Γ, VASP relaxed 21 defect structures with PBEsol, and then, with r²SCAN+rVV10, the best at each charge that the defect held. A relaxation stops, often at its first step in the second functional, once it is predicted to gain under 4 meV more in the first or 8 meV in the second, and that gain is counted. One that runs out of steps may have up to 50 meV left. The size correction (after Kumagai and Oba) uses a static permittivity of 14.3 to 18.2 by axis.", "Each charge's spin was chosen at a k-point that splits degenerate levels, and in PBEsol unless another came close there, so a higher one may be the true one. Only its likeliest places were calculated, so a lower one may have been missed. Only the nearest neighbours are listed, so longer bonds may be left out.", "The remaining notes are on the crystal's structure and ground state.", "The gap in r²SCAN+rVV10 is typically 20 to 30% too narrow, by our tests."], "caution": "Some of these results are doubtful; see the notes after them.", "structure": {"cell": {"a": 4.197, "b": 16.093, "c": 7.395}, "sites": [["Sr", "4a", 0, 0.0348, 0], ["Sr", "4a", 0, 0.2064, 0.3281], ["Zn", "4a", 0, 0.4054, 0.1412], ["P", "4a", 0, 0.165, 0.7215], ["P", "4a", 0, 0.4385, 0.7982]], "relaxed_in": "r²SCAN+rVV10", "starting_structure": "a calculated one from the Alexandria database"}, "values": {"host_band_gap_eV": 1.54, "stable_charges": [1, -1], "further_charges_may_be_stable": true, "transition_levels": [{"charges": "+1/-1", "above_valence_band_eV": 0.72, "below_conduction_band_eV": 0.82}], "formation_energy_with_fermi_level_at_valence_band_top_eV": {"+2": 0.78, "+1": 0.63, "0": 1.4, "-1": 2.07}, "formation_energy_with_fermi_level_in_mid_gap_eV": 1.3, "growth_for_these_energies": {"favours_the_defect": "most", "chemical_potentials_from_elements_at_0_K_eV": {"P": -0.57}, "in_equilibrium_with": ["solid SrP from the Materials Project", "solid Sr₃Zn₂P₄ from Alexandria"]}, "opposite_growth": {"chemical_potentials_from_elements_at_0_K_eV": {"P": -1.8}, "in_equilibrium_with": ["solid Sr₄Zn₅₁ from the Materials Project", "solid Sr₃P₂ from the Materials Project"], "adds_to_formation_energy_eV": 1.22}, "capture_of_a_carrier": {"charge_before": 1, "captures": "electron", "zero_phonon_line_eV": 0.77, "relaxation_energy_eV": 0.71, "mean_phonon_energy_meV": 17, "huang_rhys_factor": 41.7, "classical_barrier_to_nonradiative_capture_eV": 0.0, "emission_peak_if_radiative_eV": null, "emission_width_at_300_K_eV": null}}, "ground_state": {"method": "r²SCAN+rVV10", "program": "our DFT code", "energy_above_hull_meV_per_atom": 0, "magnetic_order": "none"}, "notes_on_the_results": {"notes": ["Aligned by the mean electrostatic potential, HSE06's valence-band top lies 0.28 eV below r²SCAN+rVV10's, and its conduction-band bottom 0.13 eV above r²SCAN+rVV10's, whose gap is 1.13 eV with the supercell's settings. Unless it is said below, a deep level stays put while those edges move, so its depth changes by that edge's shift.", "The level (+1/−1) takes more than one electron at once, but there the charge 0 lies 0.05 eV higher, so near that a negative U isn't shown.", "At a charge of −1, it has 1 P at 2.15 Å. At a charge of +1, it has 2 P at 2.22 to 2.29 Å.", "From its element at 0 K, whatever else that would form, it costs 0.58 eV less.", "At a charge of +1 the defect can capture an electron from the conduction-band bottom, which frees 0.77 eV. The atoms then move, by 7.0 amu^½ Å in mass-weighted distance, and give 0.71 eV to phonons, so the emission peaks at 0.06 eV. Of that relaxation, 0.10 eV is the correction for the cell's size, mostly for the ions' polarisation beyond it. The motion and its forces are only those within the cell. By the forces that set off that motion, the phonons' mean energy is 17 meV, and so the Huang–Rhys factor is 42. That makes the band 0.26 eV wide at half its height in the cold, and 0.46 eV at 300 K. The two states' parabolas cross 0.00 eV up, which is the classical barrier to capture without light. Any error in HSE06's gap passes into these energies. This capture is at the level (+1/0), 0.77 eV above the valence-band top and 0.77 eV below the conduction-band bottom. That isn't among the levels above, since the state at a charge of 0 misses being stable by 0.05 eV where it comes nearest. In that state, with one unpaired electron and 63% of the atoms' spin on two P, it has 1 P at 2.15 Å. Stiff modes rule the phonons' mean energy, so the Huang–Rhys factor is a lower bound. By these energies so much of what the capture frees goes to phonons that it would hardly give light, so its peak and width are only for information. In our tests in GaN, this method's emission peaks were 0.15 to 0.9 eV too low.", "With the Fermi level at the valence-band top, the formation energy is 1.76 eV at a charge of +3. By these runs that charge is never stable, and in a larger cell the defect may not keep it."], "on_the_method": {"known_error": "This sort of defect wasn't checked systematically, but donors' levels deeper than 0.1 eV were 0.4 eV from measured ones on average, and anion vacancies' 0.6 eV; formation energies were 0.5 eV off for Schottky and Frenkel pairs, nearly all in halides, and a like calculation of neutral oxygen vacancies was 0.8 eV off."}}, "run_times": {"this_property": ["Our DFT code, r²SCAN single point, 2 runs (10 atoms): 15 s (160 k-points) and 18 s (48 k-points) on 4 vCPUs (AMD EPYC).", "Our DFT code, r²SCAN single point with band energies, 2 runs (10 atoms, 48 k-points): 11 s (bands at 8 k-points) and 24 s (bands at 66 k-points) on 4 vCPUs (AMD EPYC).", "Our DFT code, HSE06 single point (10 atoms, 80 k-points): 48 s on 16 vCPUs (AMD EPYC).", "Our DFT code, r²SCAN single point with band energies (10 atoms, 80 k-points, bands at 4 k-points): 19 s on 4 vCPUs (Intel Xeon).", "Our DFT code, r²SCAN DFPT Γ-point phonons, permittivity and Born charges with their ground state (10 atoms, 120 k-points, 540-point k-mesh for the density and further k-points of its own for the field's response): 68 s on 16 vCPUs (AMD EPYC).", "pydefect, finite-size charge corrections, 28 runs: 2 to 4 s each on 4 vCPUs, summing to 63 s.", "Its runs, timed or not, include those on the perfect crystal, and any on an element, but not those behind its hull of competing phases."]}}